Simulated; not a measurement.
{"formula": "LaNi2Al9", "space_group": "I4_1/amd", "property": "plasma frequency and Fermi velocity", "method": {"name": "r²SCAN", "program": "The DFT code and BoltzTraP2 26.3.1", "known_error": "In our tests on 28 metals, its plasma frequencies missed the measured ones by 13% in the median and were mostly too high, most of all in the magnets Fe and FeSn, at 1.7 and 2.6 times the measured."}, "notes": ["BoltzTraP2 interpolated the bands from 943 irreducible k-points. The sums over the Fermi surface are at 300 K, without spin–orbit coupling. The plasma frequency is Drude's, unscreened. All electrons are taken to have one mean free path λ, which isn't calculated. Correlations that make electrons heavier are left out."], "structure": {"origin_choice": 2, "cell": {"a": 10.541, "c": 6.978}, "sites": [["La", "4a", 0, 0.75, 0.125], ["Ni", "8d", 0, 0, 0.5], ["Al", "4b", 0, 0.25, 0.375], ["Al", "32i", 0.1232, 0.051, 0.1905]], "relaxed_in": "r²SCAN", "starting_structure": "a calculated one from the Alexandria database"}, "values": {"plasma_frequency_eV": 3.62, "rms_fermi_velocity_1e5_m_per_s": 4.57, "resistivity_times_mean_free_path_1e-16_ohm_m2": 18.6, "lowest_plasma_frequency_eV": 3.17, "highest_plasma_frequency_eV": 4.37, "resistivity_times_mean_free_path_along_best_axis_1e-16_ohm_m2": 14.1, "resistivity_times_mean_free_path_along_worst_axis_1e-16_ohm_m2": 22.2}, "ground_state": {"method": "r²SCAN", "program": "dft", "energy_above_hull_meV_per_atom": 29, "magnetic_order": "none"}, "notes_on_the_results": {"notes": ["The plasma frequency is 3.17 eV in the ab plane and 4.37 along c, with a root mean square of 3.62. On their own k-mesh, these sums have 0.39 states per eV and atom at the Fermi level.", "The resistivity times λ is 22.2 × 10⁻¹⁶ Ω m² in the ab plane and 14.1 along c, with a harmonic mean of 18.6."]}, "run_times": {"this_property": ["r²SCAN single point with band energies, 9 runs (24 atoms, 160 k-points): from 10 s (bands at 36 k-points) to 63 s (bands at 943 k-points) on 16 vCPUs (AMD EPYC), summing to 4.8 min.", "BoltzTraP2, band interpolation and Boltzmann transport, 5 runs (24 atoms, 10 bands): from 3 s (36 irreducible k-points) to 8 s (943 irreducible k-points) on 4 vCPUs (AMD EPYC), summing to 21 s.", "Together these used 79 vCPU-minutes."]}}